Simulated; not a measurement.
{"formula": "Zn2FeAl3O8", "space_group": "R-3m", "property": "orbital make-up of the electronic states", "method": {"name": "r²SCAN+U (U = 2.5 eV on Fe), with Löwdin's projections of the states", "program": "our DFT code", "known_error": "In our tests on eleven compounds of Cr to Ni, VASP's U, which acts on other orbitals than our DFT code's, gave the d states 1 to 9 points more of the valence edge, in one made the lowest empty state another band's, and moved the d states' centre up by up to 0.4 eV and the anion's p down by up to 0.6 in the five where those were compared, while another choice of orbitals often changes a share by 10 to 60% of itself."}, "notes": ["Our DFT code projects the states on free atoms' orbitals, made orthogonal by Löwdin's method, and our own script averages over energy, so counts and shares are approximate.", "A shell's centre is the mean energy of the middle 80% of its filled states, over all its element's atoms, and its marks are the means around their 10% and 90% points. Its count includes its share of the bonds, so a formally empty shell has one too.", "What a shell has below the lowest energy that is counted, as in the 2s bands of N, O and F, is left out, so its count can be short.", "In our tests against measurement (in arXiv:1505.05245 and arXiv:2007.11150), r²SCAN put the d states of Zn and Cd 1.6 to 3.2 eV too high.", "Energies are from the valence-band top, and states are counted down to −12 eV, or −17 for Zn 3d. A shell may have gaps between its marks, so its centre is a mean and needn't be a level. Weight in a distant band can pull a mark far out, and the centre too.", "The U lowers the filled states of the shell that it acts on and raises the empty ones, so these figures depend on its size.", "The shares of the highest filled and the lowest empty state are means over any states that are degenerate with them. Those within 0.3 eV can differ, since a flatter band nearby can outweigh that state.", "The rest of the states lies in shells that aren't named, such as most elements' outer s, or in no orbital, as between the atoms. Most metals' empty p shells aren't projected on, so their neighbours' counts and shares take in part of that weight.", "The remaining notes are on the crystal's structure and ground state.", "In our tests on oxides, the gap in r²SCAN with a U missed measured ones by 0.5 eV on average, and was about as often too wide as too narrow.", "r²SCAN+U can choose the wrong magnetic order, or give one to a crystal that really has none."], "values": {"filled_shells": {"Zn 3d": {"electrons_per_atom": 9.9, "centre_eV": -4.48, "lower_mark_eV": -5.8, "upper_mark_eV": -2.2}, "Fe 3d": {"electrons_per_atom": 5.6, "centre_eV": -5.77, "lower_mark_eV": -7.2, "upper_mark_eV": -1.9}, "Al 3p": {"electrons_per_atom": 0.7, "centre_eV": -4.35, "lower_mark_eV": -6.4, "upper_mark_eV": -2.3}, "O 2p": {"electrons_per_atom": 5.2, "centre_eV": -3.27, "lower_mark_eV": -6.2, "upper_mark_eV": -1.1}}, "shares_within_0.3_eV_of_the_valence_band_top_percent": {"O 2p": 76, "Fe 3d": 17, "Zn 3d": 4, "Al 3p": 1, "the rest": 3}, "shares_within_0.3_eV_of_the_conduction_band_bottom_percent": {"Fe 3d": 92, "O 2p": 6, "the rest": 2}, "shares_of_the_highest_filled_state_percent": {"O 2p": 78, "Fe 3d": 16, "Zn 3d": 4, "the rest": 2}, "shares_of_the_lowest_empty_state_percent": {"Fe 3d": 92, "O 2p": 3, "the rest": 4}}, "structure": {"cell": {"a": 5.745, "c": 14.334}, "sites": [["Zn", "6c", 0, 0, 0.3743], ["Fe", "3a", 0, 0, 0], ["Al", "9d", 0.5, 0, 0.5], ["O", "6c", 0, 0, 0.2364], ["O", "18h", 0.1516, 0.8484, 0.0927]], "relaxed_in": "r²SCAN+U (U = 2.5 eV on Fe)", "starting_structure": "a calculated one, made by putting other elements into a structure from the Materials Project or the Crystallography Open Database and relaxing it with the learned potential PET-OMat"}, "ground_state": {"method": "r²SCAN+U", "program": "our DFT code", "energy_above_hull_meV_per_atom": 10, "magnetic_order": "antiferromagnetic"}, "run_times": {"this_property": ["Our DFT code, r²SCAN+U single point with density of states (28 atoms, 5×5×5 k-mesh, 12×12×12 k-mesh for the density of states, spin-polarised): 86 s on 16 vCPUs (AMD EPYC)."]}}